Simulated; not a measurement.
{"formula": "Cr2S3", "space_group": "R-3", "property": "Raman spectrum", "method": {"name": "harmonic modes at Γ, from force constants by displacements in r²SCAN", "program": "The DFT code, with our own scripts for the modes and their symmetries", "known_error": "In our tests on 11 magnets with a gap, ten of them with a U, half of 62 measured Raman lines were met within 1.2%, and nine in ten within 3.8%."}, "notes": ["Only a few kinds of bond are examined in naming a mode's motion, so it may also stretch others.", "Scattering by magnons is left out.", "The remaining notes are on the crystal's structure and ground state.", "r²SCAN can choose the wrong magnetic order, or give one to a crystal that really has none."], "caution": "The crystal's structure or ground state is in some doubt; see the notes after the results.", "values": {"lines_allowed_by_symmetry": 8, "strongest_line_cm-1": null, "strongest_line_percent_of_area": null, "strongest_line_efficiency_1e-9_per_cm_per_sr": null, "total_efficiency_1e-9_per_cm_per_sr": null, "lines": [{"frequency_cm-1": 180, "symmetry": "Ag", "kinetic_energy_and_motion": "Cr 60%, S 40%"}, {"frequency_cm-1": 200, "symmetry": "Eg", "kinetic_energy_and_motion": "S 54%, Cr 46%"}, {"frequency_cm-1": 261, "symmetry": "Eg", "kinetic_energy_and_motion": "S 85%"}, {"frequency_cm-1": 293, "symmetry": "Ag", "kinetic_energy_and_motion": "S 65%, Cr 35%; stretches Cr–S"}, {"frequency_cm-1": 303, "symmetry": "Ag", "kinetic_energy_and_motion": "S 98%"}, {"frequency_cm-1": 310, "symmetry": "Eg", "kinetic_energy_and_motion": "S 84%, Cr 16%; stretches Cr–S"}, {"frequency_cm-1": 346, "symmetry": "Eg", "kinetic_energy_and_motion": "S 77%, Cr 23%; stretches Cr–S"}, {"frequency_cm-1": 364, "symmetry": "Ag", "kinetic_energy_and_motion": "S 97%; stretches Cr–S"}], "optical_modes_by_where_symmetry_allows_them": {"Raman": "4Ag + 4Eg", "infrared": "5Au + 5Eu"}}, "structure": {"cell": {"a": 5.958, "c": 16.806}, "sites": [["Cr", "3a", 0, 0, 0], ["Cr", "3b", 0, 0, 0.5], ["Cr", "6c", 0, 0, 0.1735], ["S", "18f", 0.0058, 0.3247, 0.0867]], "relaxed_in": "r²SCAN", "starting_structure": "a calculated one from the Materials Project"}, "ground_state": {"method": "r²SCAN", "program": "dft", "energy_above_hull_meV_per_atom": 0, "magnetic_order": "ferrimagnetic", "kind_of_order_is_decided_in_this_method": false}, "notes_on_the_results": {"notes": ["The lines' areas aren't calculated. The DFT code gives a magnet's only in a GGA, and in PBEsol without a U this one has no gap, or almost none.", "A separate calculation of its harmonic spectrum, by frozen waves, found no imaginary mode at its own wavevectors.", "The remaining notes are on the crystal's structure and ground state.", "The magnetic order is undecided, since the runs disagree on how the lowest states rank. Its opposed Cr moments are equal, as in an antiferromagnet, and it counts as ferrimagnetic only because no symmetry relates their sites.", "Against the structure on which the magnetic orders were first compared, the lowest one's relaxation strains the crystal by up to 1.0% and shifts atoms by up to 0.08 Å.", "Without a U, the gap in r²SCAN of a compound with moments on an open d shell can be several times too narrow."]}, "run_times": {"this_property": ["r²SCAN finite-difference Γ-point phonons with their ground state (10 atoms, 162 k-points, spin-polarised): 2.0 min on 16 vCPUs (AMD EPYC).", "PBEsol single point (10 atoms, 4×4×4 k-mesh, spin-polarised): 5 s on 4 vCPUs (AMD EPYC).", "Together these used 32 vCPU-minutes."]}}